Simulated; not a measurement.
{"formula": "SnO2", "space_group": "Pbcn", "property": "point defect", "of": {"defect": "Cl on O's site"}, "method": {"name": "r²SCAN supercell at one k-point, searched from several starting structures in PBEsol, relaxed in VASP, given its energies by single points in our DFT code, corrected for its size, and set against HSE06's band edges", "program": "VASP 6.6.1 for the supercells' structures, with our DFT code for their energies, our DFT code for the band edges and the permittivity, and pydefect 0.10.1 for the correction", "known_error": "Twenty donors' levels were 0.15 eV from measured ones on average, but the seven deeper than 0.1 eV were 0.4 off and the worst 1.4; formation energies were 0.5 eV off for Schottky and Frenkel pairs, nearly all in halides, and a like calculation of neutral oxygen vacancies was 0.8 eV off. All those tests but the oxygen vacancies' had VASP's energies for the supercells, and not our DFT code's. The cells weren't relaxed again in our DFT code, which would usually change the energies only slightly."}, "notes": ["Charges from +1 to −1 were calculated, in a supercell of 96 atoms whose images lie 11.1 Å apart. There, at one mean-value k-point, away from Γ, VASP relaxed ten defect structures with PBEsol, and then, with r²SCAN, the best at each charge that the defect held. A relaxation stops, often at its first step in the second functional, once it is predicted to gain under 4 meV more in the first or 8 meV in the second, and that gain is counted. One that runs out of steps may have up to 50 meV left. The size correction (after Kumagai and Oba) uses a static permittivity of 11.4 to 12.0 by axis.", "The remaining notes are on the crystal's structure and ground state.", "The gap of an oxide of Zn, Cd, In or tetravalent Sn in r²SCAN is often half the real one."], "caution": "Some of these results are doubtful; see the notes after them.", "structure": {"cell": {"a": 4.731, "b": 5.745, "c": 5.239}, "sites": [["Sn", "4c", 0, 0.1651, 0.25], ["O", "8d", 0.2298, 0.1077, 0.5789]], "relaxed_in": "r²SCAN", "starting_structure": "a calculated one from the Open Quantum Materials Database"}, "values": {"host_band_gap_eV": 3.13, "stable_charges": [1, 0], "further_charges_may_be_stable": true, "transition_levels": [{"charges": "+1/0", "above_valence_band_eV": 3.11, "below_conduction_band_eV": 0.02, "kind": "shallow donor"}], "formation_energy_with_fermi_level_at_valence_band_top_eV": {"+1": -0.68, "0": 2.43}, "formation_energy_with_fermi_level_in_mid_gap_eV": 0.89, "growth_for_these_energies": {"favours_the_defect": "most", "chemical_potentials_from_elements_at_0_K_eV": {"Cl": -1.2, "O": -2.26}, "in_equilibrium_with": ["solid SnCl₂ from the Materials Project"]}}, "measured": ["Measured on SnO2 (rutile, P42/mnm): defect level below the conduction band 0.12 eV (for Cl, donor)."], "ground_state": {"method": "r²SCAN", "program": "our DFT code", "energy_above_hull_meV_per_atom": 17, "magnetic_order": "none"}, "notes_on_the_results": {"notes": ["Aligned by the mean electrostatic potential, HSE06's valence-band top lies 0.89 eV below r²SCAN's, and its conduction-band bottom 0.14 eV above r²SCAN's, whose gap is 2.10 eV with the supercell's settings. These values leave out spin–orbit coupling, which hardly changes the ground state's gap. Unless it is said below, a deep level stays put while those edges move, so its depth changes by that edge's shift.", "The formation energies and levels are from single points in our DFT code with r²SCAN, at the same k-point, on the structures that VASP relaxed: the perfect cell's and the defect's at a charge of +1. The elements' energies are our DFT code's too, as the chemical potentials are. The structures, the spins, the orbitals that decide which states count and the band masses are VASP's. So are r²SCAN's own gap and band edges above.", "The level (+1/0) is shallow: no deeper state of its electron was found by a search that began in PBEsol, and a hydrogen-like model with a calculated band mass of 0.21 free-electron masses binds it by roughly 0.022 eV.", "At a charge of +1, it has 3 Sn at 2.34 to 2.46 Å and 4 O at 2.73 to 2.84 Å, where O had 3 Sn at 2.04 to 2.11 Å and 3 O at 2.63 to 2.90 Å, and lies 0.3 Å off the site.", "At a charge of −1 the extra electrons spread widely from each of the search's usual starting structures that settled in PBEsol, whose conduction band lies too low. So four distorted starting structures were relaxed again at a k-point where that band lies 1.23 eV higher. None gave a settled structure with those electrons localised in the gap. A DX centre isn't ruled out.", "Cl₂ and O₂ are taken as no richer than at 1000 K and 1 bar, and all else is at 0 K. With the Fermi level less than 0.68 eV above the valence-band top its energy is below zero, so it would form until it had pushed the Fermi level back. The supercell's shape and volume were held, and the strain around this Cl reaches its images, so the formation energies may be too high or too low.", "Only the nearest neighbours are listed, so longer bonds may be left out. HSE06 often makes so wide a gap too narrow, by a few tenths of an eV or, in the widest, by over 2 eV, so levels may lie further from one edge or both than is given, and one just inside the true gap may be missed. The edges' error also passes into the formation energies of charged states, and of those with a shallow or localised carrier.", "The remaining notes are on the crystal's structure and ground state.", "The crystal lies 17 meV per atom above another structure of this formula, one from the Materials Project in space group P4_2/mnm."]}, "run_times": {"this_property": ["Our DFT code, r²SCAN single point, 3 runs: from 7 s (12 atoms, 72 k-points) to 30 s (96 atoms, 1 k-point) on 4 vCPUs (Intel Xeon), summing to 67 s.", "Our DFT code, HSE06 single point with band energies (12 atoms, 64 k-points, bands at 2 k-points): 21 s on 16 vCPUs (Intel Xeon 6975P-C).", "Our DFT code, r²SCAN single point with band energies (12 atoms, 128 k-points, bands at 4 k-points): 5 s on 4 vCPUs (AMD EPYC).", "Our DFT code, r²SCAN DFPT Γ-point phonons, permittivity and Born charges with their ground state (12 atoms, 120 k-points, further k-points of its own for the field's response): 2.6 min on 4 vCPUs (Intel Xeon 6975P-C).", "pydefect, finite-size charge corrections, 9 runs: 2 to 4 s each on 4 vCPUs, summing to 20 s.", "Its runs, timed or not, include those on the perfect crystal, and any on an element, but not those behind its hull of competing phases."]}}